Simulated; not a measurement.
{"step": "Rh(CH2CHCH2)3* + H* → Rh(CH2CHCH2)2* + CH3CHCH2*", "face": "Rh(211)", "about": "Part of a network of reactions for the thermal atomic layer deposition of Rh on itself. The slab was cut from the crystal at rev-vdW-DF2's lattice (a = 3.811 Å), and is 8.4 Å thick, with its lowest 50% of atoms held. It has (111) terraces three atoms wide, between (100) steps. In rev-vdW-DF2's tests of this slab with Cl, CO and an adatom, a finer k-mesh than the energies' moved an energy of adsorption by up to 0.02 eV (1.3%), a wider cell (where the site was the same) by 0.006 eV (0.4%), and more held layers by 0.03 eV (1.7%), where the percentages are of those energies' mean size. The clean slab has no moment in rev-vdW-DF2, but r²SCAN+rVV10 has a magnetic state that is 2 meV an atom lower, which isn't used.", "method": "Plane-wave PAW DFT in our DFT code. rev-vdW-DF2 made the structures and vibrations, from starts that learned potentials proposed, and r²SCAN+rVV10, optB88-vdW and RPBE are single points on those structures. optB88-vdW is close kin to rev-vdW-DF2, so their agreement shows little, and RPBE has no dispersion, so it binds large fragments too weakly. A star marks what is adsorbed. Each fragment is alone in its cell on a clean face, where a film that grows is crowded and rough. Energies are electronic, with no zero-point energy unless they say so. The slab is Rh120, with its lowest 60 atoms held, in a cell of 1.78 nm² by 25 Å, with a dipole correction. Its k-mesh is 2×2 shifted for structures and 2×2 shifted for energies, which are extrapolated from a Gaussian smearing of 0.2 eV. Each energy had a search for lower electronic states. rev-vdW-DF2's also tested for a magnet, and the other methods have spin only where it found one. Wavenumbers are with the slab held still, so by the reduced mass the stretch of a bond to one of its atoms is too low, by up to about half where that atom is much the lighter. Reactants and products are each at their lowest found, and apart, from runs that aren't among those timed here. For a metal complex that any cycle doses, a whole silane, H2, O2, O3 and N2O, that is only among the forms in which it lands from the gas. Atoms count as bonded within 1.22 times the sum of their covalent radii plus 0.1 Å, and hollows of different stacking aren't told apart.", "search": "The learned potential PET-MAD began 32 scans, and refined the lowest, which it also tried at 24 other places. Another learned potential climbed from 32 copies of the lowest tops. DFT tried 1 of the lowest paths, and a lower one may exist. Moves between sites and conformers are taken to be faster than the step. One calculator jumped between all these structures, which is the likely cause of any warning on its trajectory's energy.", "known_errors": ["Against 15 barriers of small molecules on Ru, Rh, Ir and NiAl, derived from measurements (three are those of functionals that match molecular beams, one of them RPBE), the mean absolute error was 0.41 eV (46% of the mean size) in rev-vdW-DF2, 0.50 (55%) in r²SCAN+rVV10, 0.35 (39%) in optB88-vdW and 0.16 (18%) in RPBE. On average rev-vdW-DF2 put the 7 from the gas 0.56 eV (77%) too low, the 5 splittings on the surface 0.29 eV (31%) too low and the 3 recombinations 0.28 eV (22%) too high. In rev-vdW-DF2, 29 differences between them of over 0.2 eV (0.87 on average) were 58% off, and 86% had the right sign. So rev-vdW-DF2 missed our pass mark (0.2 eV and 25%, with differences under 50% off and 85% right in sign). RPBE met it. Trends between faces are barely tested. No measured case had a halogen, a precursor or a large ligand, or was on Mo or a silicide.", "In all 26 whole reactions that were checked against tabulated enthalpies (of metal halides, carbonyls and RuO₄), all four methods put the way from the gaseous precursor to the film too far uphill, by a mean 1.6 to 1.9 eV a molecule (47% to 57% of the mean size). Their spread doesn't show this error, and how it's shared among the steps is unknown.", "A random 162 steps were searched again on PET-MAD alone, about three times as hard and from another seed. In rev-vdW-DF2 its top was over 0.1 eV lower (about 14% of a typical barrier) in 24, and that much higher in 11. Only 10 of the lower ones were converged saddles that lead to the products, and those were at most 0.5 eV lower.", "As a test of the program alone, VASP made r²SCAN+rVV10 single points on the same structures for 1099 steps of smaller fragments without spin. Its barriers differed from our DFT code's by a mean 0.004 eV (0.6% of their mean size), and by at most 0.03."], "outcome": "The top is a saddle that was converged on DFT's forces, with a negative curvature along its mode. DFT relaxations from its two sides gave the structures before and after it. Those could stop at 0.05 eV/Å, so either may be a shelf and no true minimum. It's the highest point of a path of several stages, not all of which DFT followed.", "top_above_the_reactants_eV": {"rev-vdW-DF2": 1.07, "r²SCAN+rVV10": 1.14, "optB88-vdW": 1.13, "RPBE": 1.27, "range": "0.20 eV, 17% of their mean size (0.07 eV without RPBE)"}, "reaction_energy_eV": {"rev-vdW-DF2": -0.84, "r²SCAN+rVV10": -0.82, "optB88-vdW": -0.91, "RPBE": -1.14, "range": "0.32 eV, 35% of their mean size (0.09 eV without RPBE)", "signs": "agree"}, "rates": {"about": "By transition-state theory, at kT/h over the highest in free energy of the top and the two sides, with no tunnelling, diffusion or count of equivalent paths. Where two fragments meet, a constant is per site, and is to be multiplied by both coverages. The adsorbate's atoms vibrate harmonically on a rigid slab, with imaginary modes and those under 50 cm⁻¹ raised to that, which understates the entropy of what is loosely bound.", "°C": [200, 300, 400], "forward": {"rev-vdW-DF2_zero_point_change_to_the_top_eV": 0.01, "rev-vdW-DF2_prefactor_over_the_top_at_300_°C_per_s": "2.0e+12", "log10_rate_constant_per_s": {"rev-vdW-DF2": [0.9, 2.9, 4.3], "r²SCAN+rVV10": [0.0, 2.2, 3.7], "optB88-vdW": [0.2, 2.3, 3.8], "RPBE": [-1.4, 1.0, 2.7], "range": [2.3, 1.9, 1.6], "range_without_RPBE": [0.9, 0.7, 0.6]}}, "backward": {"rev-vdW-DF2_zero_point_change_to_the_top_eV": -0.12, "rev-vdW-DF2_prefactor_over_the_top_at_300_°C_per_s": "5.6e+11", "log10_rate_constant_per_s": {"rev-vdW-DF2": [-7.2, -3.9, -1.6], "r²SCAN+rVV10": [-7.9, -4.4, -2.0], "optB88-vdW": [-8.6, -5.0, -2.5], "RPBE": [-12.6, -8.4, -5.4], "range": [5.4, 4.5, 3.8], "range_without_RPBE": [1.4, 1.1, 0.9]}}}, "in_rev-vdW-DF2": {"apart": {"Rh(CH2CHCH2)3*": "Rh to 5 Rh; C to 1 Rh (×3); C to 2 Rh (×3); H to 1 Rh (×2)", "H*": "H to 2 Rh", "Rh(CH2CHCH2)2*": "Rh to 5 Rh; C to 2 Rh (×2); H to 1 Rh (×2); C to 1 Rh", "CH3CHCH2*": "C to 2 Rh; C to 1 Rh"}, "along_the_path": {"before": {"eV_against_the_top_on_the_structures_mesh": -0.79, "parting_Rh1–C2_Å": 2.14, "forming_C2–H26_Å": 3.12, "bonded": "Rh to 5 Rh; C to 1 Rh (×5); C to 2 Rh; H to 2 Rh"}, "top": {"eV_against_the_top_on_the_structures_mesh": 0.0, "parting_Rh1–C2_Å": 2.25, "forming_C2–H26_Å": 1.5, "bonded": "Rh to 5 Rh; C to 2 Rh (×2); H to 1 Rh; C to 1 Rh (×3)"}, "after": {"eV_against_the_top_on_the_structures_mesh": -0.64, "parting_Rh1–C2_Å": 3.05, "forming_C2–H26_Å": 1.12, "bonded": "Rh to 5 Rh; C to 2 Rh; H to 1 Rh; C to 1 Rh (×4)"}}, "at_the_top": {"bonds_to_the_slab_Å": {"Rh1–Rh(s)": [2.66, 2.73, 2.74, 2.81, 2.84], "C7–Rh(s)": [2.17, 2.37], "H8–Rh(s)": [1.9], "C10–Rh(s)": [2.08], "C13–Rh(s)": [2.39, 2.43], "C21–Rh(s)": [2.19], "C23–Rh(s)": [2.17]}, "own_bonds_Å": {"Rh1–C2": 2.25, "Rh1–C5": 2.19, "C2–C5": 1.44, "C5–C7": 1.49, "C7–H8": 1.16, "C10–C13": 1.44, "Rh1–C15": 2.17, "C13–C15": 1.49, "Rh1–C18": 2.17, "C18–C21": 1.46, "C21–C23": 1.42, "Rh1–H26": 1.76}, "bader_charge_e": -0.27, "bader_charges_e": {"Rh1": 0.31, "C2": -0.1, "C5": -0.05, "C7": -0.19, "C10": -0.12, "C13": -0.12, "C15": -0.11, "C18": -0.08, "C21": -0.07, "C23": -0.1}, "work_function_eV": {"clean": 5.14, "with_it": 4.36}, "d_band_centre_of_the_bonded_atoms_when_clean_eV": -1.72, "largest_move_of_a_slab_atom_Å": 0.19, "wavenumbers_cm-1": "947i 68 83 86 106 130 141 159 166 172 187 223 263 276 324 332 340 363 375 425 438 445 495 514 519 549 633 650 665 731 748 815 827 871 875 902 905 909 923 932 970 997 1024 1026 1033 1038 1109 1134 1156 1168 1181 1188 1200 1294 1319 1323 1359 1368 1401 1410 1433 1453 1508 2270 2761 2769 2882 2941 2965 2968 2976 2996 3000 3022 3056 3057 3071 3076", "structure_Å": "Rh1 0.00 0.00 1.04; C2 0.80 1.90 1.95; H3 1.25 2.77 1.41; H4 0.13 2.23 2.74; C5 1.69 0.80 2.19; H6 1.63 0.28 3.15; C7 3.00 0.74 1.48; H8 3.57 1.71 1.76; H9 3.62 -0.09 1.90; C10 -0.38 -4.37 1.94; H11 -1.01 -5.03 2.56; H12 0.68 -4.65 1.91; C13 -0.71 -2.97 1.90; H14 -1.64 -2.72 2.43; C15 0.37 -1.94 1.93; H16 0.55 -1.66 2.98; H17 1.30 -2.33 1.48; C18 -1.33 0.15 2.74; H19 -1.74 -0.84 2.97; H20 -0.69 0.49 3.57; C21 -2.36 1.10 2.33; H22 -2.19 2.16 2.53; C23 -3.66 0.70 1.93; H24 -4.48 1.43 1.96; H25 -3.98 -0.34 2.08; H26 -0.02 1.73 0.71; Rh(s) -0.10 1.34 -1.35; Rh(s) 0.46 -1.32 -1.39; Rh(s) 2.32 0.39 -0.54; Rh(s) -1.71 -1.80 0.07; Rh(s) -2.43 0.88 0.15; Rh(s) 4.15 2.21 0.02; Rh(s) -1.21 -4.45 0.03"}}, "notes": ["Whatever has over nine atoms other than H is in a wider cell than the rest. Each energy is taken against its own cell's clean slab."], "run_times": ["a search for a fragment's poses with the learned potential PET-MAD (145 atoms): 4,305 s on 16 vCPUs (Intel Xeon).", "a search for a step's saddles with the learned potential PET-MAD (146 atoms): 3,513 s on 16 vCPUs (Intel Xeon).", "rev-vdW-DF2 search for a saddle and its ends in our DFT code, with the learned potential PET-MAD choosing the steps, 2 runs (146 atoms): 4,649 to 6,059 s each on 16 vCPUs (Intel Xeon).", "rev-vdW-DF2 relaxation of a slab in our DFT code (120 atoms): 124 s on 16 vCPUs (AMD EPYC).", "rev-vdW-DF2 single point on a slab in our DFT code, with a search for lower electronic states, 3 runs (120 to 146 atoms): 351 to 1,020 s each on 16 vCPUs (Intel Xeon).", "r²SCAN+rVV10 single point on a slab in our DFT code, with a search for lower electronic states, 2 runs (120 to 146 atoms): 289 to 295 s each on 16 vCPUs (AMD EPYC).", "optB88-vdW single point on a slab in our DFT code, with a search for lower electronic states, 2 runs (120 to 146 atoms): 85 to 118 s each on 16 vCPUs (AMD EPYC).", "RPBE single point on a slab in our DFT code, with a search for lower electronic states, 2 runs (120 to 146 atoms): 123 to 174 s each on 16 vCPUs (Intel Xeon).", "searches for saddles and their ends with a learned potential, and not DFT (146 atoms): 45 s on one shared H100.", "rev-vdW-DF2 force constants of an adsorbate by finite differences in our DFT code, 5 runs (146 atoms): 1,349 to 3,830 s each on 16 vCPUs (AMD EPYC, Intel Xeon)."]}